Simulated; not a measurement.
{"formula": "CuSe2O5", "space_group": "C2/c", "property": "magnetic ordering temperature, exchange couplings and magnons", "method": {"name": "r²SCAN+rVV10 fit to collinear orders' energies, with a classical Monte Carlo", "program": "The DFT code and UppASD 6.0.2", "known_error": "On insulators in our tests, it came within a quarter of the measured ordering temperature for 8 of 17, and was mostly too high."}, "notes": ["The couplings are from the energies of collinear orders, with the relaxed crystal held. 16 runs were made, in cells of up to 32 atoms. The k-meshes have 24 to 45 points.", "The Curie–Weiss temperature is much rougher than an ordering temperature, and can have the wrong sign where couplings compete.", "With the same couplings, quantum spins S would have mean-field and Curie–Weiss temperatures (S + 1)/S times as large as these classical ones.", "The remaining notes are on the crystal's structure and ground state.", "Without a U, the gap in r²SCAN+rVV10 of a compound with moments on an open d shell can be several times too narrow.", "r²SCAN+rVV10 can choose the wrong magnetic order, or give one to a crystal that really has none."], "caution": "Some of these results are doubtful; see the notes after them.", "values": {"neel_temperature_K": null}, "structure": {"cell": {"a": 12.25, "b": 4.916, "c": 7.764, "beta": 112.13}, "sites": [["Cu", "4a", 0, 0, 0], ["Se", "8f", 0.1417, 0.4394, 0.3323], ["O", "4e", 0, 0.6198, 0.25], ["O", "8f", 0.1261, 0.2307, 0.1549], ["O", "8f", 0.1268, 0.2298, 0.4937]], "relaxed_in": "r²SCAN+rVV10", "starting_structure": "a measured one from the Crystallography Open Database"}, "measured": ["The measured magnetic order is antiferromagnetic, with moments nearly antiparallel along the 8.0 Å axis, at 6 K, by neutron diffraction, on a single crystal (Herak et al., arXiv:1302.0719, 2013).", "The measured Néel temperature is 17 K, by heat capacity and magnetic susceptibility, on single crystals (Janson et al., arXiv:0907.4874, 2009).", "A real order can be non-collinear, or repeat over a longer distance than any of the few arrangements that are calculated."], "ground_state": {"method": "r²SCAN+rVV10", "program": "dft", "energy_above_hull_meV_per_atom": 0, "magnetic_order": "antiferromagnetic"}, "notes_on_the_results": {"notes": ["This fit gave KCuF₃ five times its measured temperature, so with spins on Cu none of the figures below is given as a value.", "They are fitted to E = −Σ J e·e over pairs of unit vectors, so a positive J favours parallel spins. There are 7 couplings, out to 7.8 Å, which take in those of longer bonds. Of the couplings, 2 are too small to tell from none, and taken as none. The fit misses the energies by 0.06 meV per spin, where those energies span 28 meV per spin. The spins are Cu 1.0 μB, by the orders' net moments.", "The chief couplings in meV, each with the first atom's number of such neighbours and how their spins lie: Cu–Cu −12.7 (2 at 3.88 Å, opposed), −0.10 (4 at 6.26 Å, opposed), −0.12 (4 at 6.38 Å, parallel), −1.1 (2 at 6.60 Å, opposed), −0.25 (2 at 7.76 Å, parallel).", "All of one atom's couplings add up to: Cu +27.1 meV. In such a sum each counts as positive where it favours this order. In the model, parallel spins lie 28 meV per spin above this order, with the structure held.", "In the model this order is stable against every small turn, so no spiral, canting or other order lies lower.", "In a classical Monte Carlo (UppASD) it orders at 38 K, against 105 K in mean field. The Curie–Weiss temperature is −112 K.", "Magnons, by UppASD's linear spin-wave theory without anisotropy: their band is 54 meV wide, and long waves travel at 31 km/s in the fastest direction and 7.3 in the slowest."]}, "run_times": {"this_property": ["r²SCAN+rVV10 single point, 15 runs (spin-polarised): from 15 s (16 atoms, 45 k-points) to 1.8 min (32 atoms, 36 k-points) on 16 vCPUs, summing to 12 min.", "r²SCAN+rVV10 single point (16 atoms, 45 k-points, spin-polarised): 28 s on 4 vCPUs (AMD EPYC).", "UppASD, classical Heisenberg Monte Carlo temperature scan with the model's ground state and spin waves (4 spins and 28 couplings per cell, supercells of some thousands of spins): 15 s on 16 vCPUs (AMD EPYC).", "Together these used 3.2 vCPU-hours."]}}